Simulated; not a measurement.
{"formula": "BiCuPtS3", "space_group": "P2_12_12_1", "property": "point defect", "of": {"defect": "Bi vacancy"}, "method": {"name": "r²SCAN supercell at one k-point, searched from several starting structures in PBEsol, corrected for its size, and set against HSE06's band edges", "program": "VASP 6.6.1, with our DFT code for the band edges and the permittivity, and pydefect 0.10.1 for the correction", "known_error": "This sort of defect wasn't checked systematically, but donors' levels deeper than 0.1 eV were 0.4 eV from measured ones on average, and anion vacancies' 0.6 eV; formation energies were 0.5 eV off for Schottky and Frenkel pairs, nearly all in halides, and a like calculation of neutral oxygen vacancies was 0.8 eV off."}, "notes": ["Charges from +1 to −3 were calculated, in a supercell of 96 atoms whose images lie 12.6 Å apart. There, at one mean-value k-point, away from Γ, VASP relaxed 35 defect structures with PBEsol, and then, with r²SCAN, the best at each charge that the defect held. A relaxation stops, often at its first step in the second functional, once it is predicted to gain under 4 meV more in the first or 8 meV in the second, and that gain is counted. One that runs out of steps may have up to 50 meV left. The size correction (after Kumagai and Oba) uses a static permittivity of 26 to 30 by axis.", "At a charge of −1 or above, the vacancy's holes can bond the anions around it in many ways. So further starting structures brought those anions together, or moved one towards the empty site. The most promising new structures, if any, were also relaxed in r²SCAN, and count where it finds them clearly lower. A still lower one isn't ruled out. This method has missed carriers that trap themselves on low-spin Co in its oxides, so it may miss one on Pt here, and a level near a band edge may in truth be deeper.", "Each charge's spin was chosen at a k-point that splits degenerate levels, and in PBEsol unless another came close there, so a higher one may be the true one. Only the nearest neighbours are listed, so longer bonds may be left out.", "The remaining notes are on the crystal's structure and ground state.", "The ground state's band edges weren't searched for again with spin–orbit coupling, so its gap with that may be too wide. The ground state's two gaps alone don't show whether spin–orbit coupling has inverted the bands.", "r²SCAN puts Cu's and Ag's filled d levels too high, so such a compound's gap is typically 0.6 to 1.1 eV too narrow, and can close.", "With spin–orbit coupling a gap in r²SCAN is usually too narrow, unless the bands are inverted, so it needn't be nearer the real one than the gap without."], "caution": "Some of these results are doubtful; see the notes after them.", "values": {"host_band_gap_eV": 1.28, "stable_charges": null, "transition_levels": [{"charges": "-2/-3", "above_valence_band_eV": null, "below_conduction_band_eV": null}], "formation_energy_with_fermi_level_at_valence_band_top_eV": {"+1": 2.0, "-2": null, "-3": 3.8}, "formation_energy_with_fermi_level_in_mid_gap_eV": 1.89, "growth_for_these_energies": {"favours_the_defect": "most", "chemical_potentials_from_elements_at_0_K_eV": {"Bi": -0.88}, "in_equilibrium_with": ["solid CuS from the Materials Project", "solid PtS₂ from the Materials Project"]}, "opposite_growth": {"chemical_potentials_from_elements_at_0_K_eV": {"Bi": -0.07}, "in_equilibrium_with": ["solid BiCuS₂ from the Materials Project", "solid Bi₂S₃ from the Materials Project", "solid PtBi₂ from the Materials Project"], "adds_to_formation_energy_eV": 0.81}}, "structure": {"cell": {"a": 4.951, "b": 7.755, "c": 12.642}, "sites": [["Bi", "4a", 0.0901, 0.1191, 0.1307], ["Cu", "4a", 0.0226, 0.119, 0.4389], ["Pt", "4a", 0.0049, 0.6324, 0.7496], ["S", "4a", 0.2342, 0.6357, 0.9127], ["S", "4a", 0.2392, 0.1266, 0.9109], ["S", "4a", 0.2379, 0.3809, 0.704]], "relaxed_in": "r²SCAN", "starting_structure": "a calculated one from the Materials Project"}, "ground_state": {"method": "r²SCAN", "program": "our DFT code", "energy_above_hull_meV_per_atom": 0, "magnetic_order": "none"}, "notes_on_the_results": {"notes": ["Aligned by the mean electrostatic potential, HSE06's valence-band top lies 0.56 eV below r²SCAN's, and its conduction-band bottom 0.04 eV above r²SCAN's, whose gap is 0.67 eV with the supercell's settings. These values leave out spin–orbit coupling, which narrows the ground state's gap by 0.21 eV. Unless it is said below, a deep level stays put while those edges move, so its depth changes by that edge's shift.", "The level (−2/−3) isn't settled: at a charge of −2, the search for a trapped hole found only one that has at most a quarter of its orbital on any one atom, and whose depth this method can't give. Such a carrier can still be a small polaron that one atom shares with its neighbours. By r²SCAN or r²SCAN+rVV10, with the self-interaction taken out, most that we examined had over two thirds of their orbital on seven atoms. At a charge of −1 the hole has a wide orbital made of the band's own states, so that hole's energy is counted from the valence-band top, and moves with it from r²SCAN to HSE06.", "At a charge of −3, its 4 nearest S (at first 2.68 to 2.88 Å away) move about 0.1 Å inwards, and its 2 nearest Pt (at first 3.16 to 3.21 Å away) move about 0.05 Å outwards. At a charge of −1, with two unpaired electrons and 49% of the atoms' spin on two S and three Cu, its 4 nearest S (at first 2.68 to 2.88 Å away) move about 0.05 Å inwards, and its 2 nearest Pt (at first 3.16 to 3.21 Å away) move about 0.05 Å outwards. At a charge of +1, one S atom nearby moves 2.3 Å, into the empty site, and then has 2 S at 2.12 to 2.17 Å.", "These further numbers aren't settled. A state at a charge of −2 isn't counted, since a carrier might trap itself more deeply. If it is counted, then by r²SCAN's own states, at +1, 0, −1, −2 and −3, (0/−1) lies 0.23 eV inside the valence band, the metastable (−2/−3) lies 0.41 eV above the valence-band top and (−1/−3) lies 0.59 eV above the valence-band top. A carrier in a wide orbital is counted from its band edge there, and moves with it from r²SCAN to HSE06. The energy of a hole in a wide orbital depends on the cell. At its one k-point, the perfect crystal's highest filled level lies 0.07 eV below the valence-band top. At a charge of −2 the search for a trapped hole found one that is bound by 0.53 eV, but only 20% of it lies on its leading atom. The distortion that traps the hole costs 0.09 eV, so that its light would peak at 0.66 eV.", "Whether a charge more positive than −2 is stable isn't known, since that turns on an energy that this method can't give.", "These numbers aren't settled, and are only for information. The charges that came out stable are +1, −1 and −3. With the Fermi level at the valence-band top, the formation energy came out at 2.63 eV at a charge of −1 and 3.69 eV or less at −2. A bound isn't a run's energy, but that of the next charge with a weakly bound carrier added. Counted from the valence-band top, the runs put the level (+1/−1) at 0.31 eV and the level (−1/−3) at 0.59 eV.", "With the Fermi level less than 0.01 eV below the conduction-band bottom its energy is below zero, so it would form until it had pushed the Fermi level back."]}, "run_times": {"this_property": ["Our DFT code, r²SCAN single point (24 atoms, 24 k-points): 28 s on 4 vCPUs (AMD EPYC).", "Our DFT code, HSE06 single point with band energies (24 atoms, 54 k-points, bands at 7 k-points): 7.6 min on 32 vCPUs (AMD EPYC).", "Our DFT code, r²SCAN single point with band energies (24 atoms, 48 k-points, bands at 4 k-points): 53 s on 4 vCPUs (AMD EPYC).", "Our DFT code, r²SCAN DFPT Γ-point phonons, permittivity and Born charges with their ground state (24 atoms, 96 k-points, 288-point k-mesh for the density and further k-points of its own for the field's response): 14 min on 16 vCPUs (AMD EPYC).", "pydefect, finite-size charge corrections, 43 runs: 2 to 6 s each on 4 vCPUs, summing to 2.2 min.", "Its runs, timed or not, include those on the perfect crystal, and any on an element, but not those behind its hull of competing phases."]}}